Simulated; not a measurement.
{"formula": "Cs3Ho3PuS8", "space_group": "R-3m", "property": "magnetic ground state among collinear orders", "method": {"name": "r²SCAN+rVV10", "program": "our DFT code", "known_error": "On compounds of Ce, Yb and the actinides in our tests, it told rightly whether a magnet has a net moment or is an antiferromagnet in 29 of 41, and gave moments to 30 of 43 that have no magnetic order."}, "notes": ["The moments are spins alone, and a site's is that within a sphere whose radius is about 0.4 of its atom's shortest bond.", "A label such as S2 counts that element's sites, in the structure's order.", "The values with spin–orbit coupling rest on a further run, with no atom moved and the spins started along c. All the others leave it out. That run, and the one without it on the same k-points, are VASP's in r²SCAN, since our DFT code can't add it with our PAW files that hold 4f electrons in the core. VASP's hold them there too. A small change in an actinide's spin doesn't show that the coupling matters little.", "Ho is calculated as trivalent, with its 4f electrons held in the core, so their moment and levels are left out. Its PAW file is pslibrary's, regenerated with an added f projector that was set by agreement with VASP.", "A partly filled 5f shell has several states in r²SCAN, and a calculation can end in one that is up to 0.1 eV per atom above the lowest, with another gap and another ranking of the magnetic orders.", "The moments on plutonium are the spins alone, without the orbital moment, which opposes the spin and is usually as large or larger. The real moments on plutonium, and their order, may be quite different, or they may vanish. With five 5f electrons plutonium's real moment is about 1 μB at most, and with six it is zero, so a larger spin here doesn't mean a larger real moment.", "r²SCAN puts the filled 5f levels of plutonium too high and the empty ones too low, so the real gap may be much wider than r²SCAN's.", "The ground state's values with spin–orbit coupling are our DFT code's without it, plus the changes that VASP finds in r²SCAN, since our DFT code can't add it with our PAW files that hold 4f electrons in the core."], "caution": "Some of these results are doubtful; see the notes after them.", "structure": {"cell": {"a": 7.995, "c": 24.378}, "sites": [["Cs", "9d", 0.5, 0, 0.5], ["Ho", "9e", 0.5, 0, 0], ["Pu", "3a", 0, 0, 0], ["S", "6c", 0, 0, 0.2733], ["S", "18h", 0.165, 0.835, 0.0595]], "relaxed_in": "r²SCAN+rVV10", "starting_structure": "a calculated one from the Alexandria database"}, "values": {"magnetic_order_without_4f_moments": "ferromagnetic", "kind_of_order_is_decided_in_this_method": false, "net_moment_without_4f_moments_μB_per_formula_unit": 4.0, "magnetisation_without_4f_moments_T": 0.1, "site_moments_without_4f_moments_μB": {"Pu": 4.0, "S2": -0.04}, "with_spin_orbit": {"sizes_of_spin_moments_without_4f_moments_μB": {"Pu": 3.85}, "net_spin_moment_without_4f_moments_μB_per_formula_unit": 3.85}, "without_it_on_the_same_k_points": {"sizes_of_spin_moments_without_4f_moments_μB": {"Pu": 4.16}, "net_spin_moment_without_4f_moments_μB_per_formula_unit": 4.0}, "list_of_orders_from_another_structure_or_filling": [{"order": "spins opposed in 2/3 of the Pu–Pu pairs at 8.02 Å and 1/3 at 9.32 Å", "energy_meV_per_magnetic_atom": -92}, {"order": "spins opposed in 2/3 of the Pu–Pu pairs at 8.02 Å and 2/3 at 9.32 Å", "energy_meV_per_magnetic_atom": -92}, {"order": "spins opposed in none of the Pu–Pu pairs at 8.02 Å and all at 9.32 Å", "energy_meV_per_magnetic_atom": -0.2}, {"order": "parallel spins", "energy_meV_per_magnetic_atom": 0}]}, "ground_state": {"method": "r²SCAN+rVV10", "program": "our DFT code", "energy_above_hull_meV_per_atom": 7}, "notes_on_the_results": {"notes": ["By their coarse meshes of k-points, the list's energies can be several meV off.", "The magnetic order is undecided, since the lowest states are too close to rank with confidence. One of them has opposed spins and no net moment, and the values are for another.", "This is the lowest state found from four collinear starts. The list's distances and energies, per Pu, are from rougher runs with fewer k-points, on the structure to which parallel spins first relaxed. With the two compared states relaxed and with the full k-points, the best other state (spins opposed in 2/3 of the pairs at 8.02 Å and 2/3 at 9.32 Å) lies 0.5 meV per Pu higher. The gap depends on the order: in r²SCAN+rVV10 and on the same k-points, another state, with opposed spins and no net moment, has a gap that is 0.13 eV wider.", "Parallel spins gain 101 meV per Pu by a distortion that changes the crystal's symmetry, to which an opposed order led, and the comparison allows for that. Much of that gain may come from another filling of the f orbitals, and not from the atoms' moves.", "The list is from before parallel spins gained 101 meV per Pu, so its differences hold much of that gain, and aren't couplings of the spins.", "The ground state's band edges weren't searched for again with spin–orbit coupling, so its gap with that may be too wide."]}}